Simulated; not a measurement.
{"material": "amorphous P₀.₇Ti₀.₃O₂.₃₅ on 4H-SiC", "family": "amorphous insulators on GaN and silicon carbide", "design": {"channel": "4H-SiC", "host": "P", "guest": "Ti", "share": 0.3, "nitrogen": 0}, "what": "one periodic stack of amorphous P₀.₇Ti₀.₃O₂.₃₅ and 4H-SiC(0001), with two interfaces", "formula": "Ti9C120H24O85P22Si120", "method": "Quenched from the melt with the learned potential PET-MAD, and partly relaxed in r²SCAN with the channel's inner planes held. The barriers use this stack's line-up, HSE06 edges for the channel, and dielectric-dependent PBE0 edges for the vibrating glass. The channel is two mirrored halves, whose backs are capped with hydrogen and face each other across a gap.", "check_against_measurements": {"summary": "Barriers for holes were compared with 18 photoemission values from three groups, mostly of simple oxides on GaN. A change of insulator within one group's values was 0.63 eV off, against 1.03 eV for predicting no change, but among the metal oxides alone it was hardly better than predicting no change. Barriers for electrons failed the same check (1.6 eV off, no better than no change), and oxynitrides, the interface's own dipole and the other properties are unchecked.", "properties": {"barrier for holes": {"bar": "missed, with an error in a change of 0.63 eV, where 0.5 was allowed and predicting no change gives 1.03", "least_change_taken_as_resolved": "0.65 eV"}}, "failed": {"barrier for electrons": "an error in a change of 1.63 eV, against a bar of 0.50 and 1.60 for predicting no change"}}, "known_limit": "Against 12 measured cases on GaN and SiC, ten of this method's conduction edges were within about 0.8 eV, as often high as low. MgO's was about 3 eV too low, and that of an oxide of Al and Ti 1.5 eV too high. So a change in the barrier for electrons between insulators was no better than predicting none.", "caveats": ["By our own rule, a cell is partly crystallised if its cations' strongest Bragg peak is over half a perfect crystal's. Glassy ones have 0.15 to 0.4 of it, and some lie between.", "The hybrid's gaps of these glasses can miss those of real films by about 2 eV either way. Silica's is 9.9 eV against a measured 8.9 (Afanas'ev and Stesmans, 2000), and MgO's barriers on GaN are 2.3 eV for holes and 0.1 for electrons, against a measured 1.2 and 2.8 (Supardan and colleagues, 2019)."], "quench_ps": 14.1, "partly_crystallised": false, "strongest_bragg_peak_of_the_cations": 0.313, "barriers_ev": {"electrons": 0.881, "holes": 2.166}, "r2scan_gap_at_one_k_point_ev": 0.511, "largest_force_left_ev_angstrom": 0.108, "structure_from_learned_potential": {"lattice_angstrom": [[9.228, 5.328, 0.0], [-9.228, 5.328, 0.0], [0.0, 0.0, 45.709]], "sites_fractional": [["Si", 0.9999, 0.5033, 0.5996], ["Si", 0.1666, 0.8391, 0.5988], ["Si", 0.9926, 0.9973, 0.5977], ["Si", 0.1609, 0.3274, 0.5977], ["Si", 0.3312, 0.6623, 0.5993], ["Si", 0.3318, 0.176, 0.5996], ["Si", 0.5048, 0.5099, 0.5989], ["Si", 0.6706, 0.8396, 0.5985], ["Si", 0.5021, 0.0072, 0.601], ["Si", 0.6679, 0.3342, 0.5999], ["Si", 0.8387, 0.6688, 0.5997], ["Si", 0.8311, 0.1642, 0.5981], ["C", 0.169, 0.6695, 0.5861], ["C", 0.3347, 0.0078, 0.5869], ["C", 0.1628, 0.1639, 0.5849], ["C", 0.3319, 0.4972, 0.5857], ["C", 0.4979, 0.8335, 0.5875], ["C", 0.5013, 0.3396, 0.5866], ["C", 0.6711, 0.6717, 0.5861], ["C", 0.8317, 0.0014, 0.5831], ["C", 0.6676, 0.1685, 0.5852], ["C", 0.8335, 0.5006, 0.5856], ["C", 0.9994, 0.8353, 0.5846], ["C", 0.9985, 0.335, 0.5862], ["Si", 0.1672, 0.6672, 0.5446], ["Si", 0.3337, 0.0019, 0.545], ["Si", 0.166, 0.1656, 0.5438], ["Si", 0.3331, 0.4994, 0.5442], ["Si", 0.4994, 0.8336, 0.545], ["Si", 0.5004, 0.3345, 0.5447], ["Si", 0.6679, 0.6675, 0.5445], ["Si", 0.8328, 0.9999, 0.5432], ["Si", 0.6668, 0.1669, 0.5444], ["Si", 0.8333, 0.4999, 0.5446], ["Si", 0.9997, 0.8335, 0.544], ["Si", 0.9993, 0.3337, 0.5444], ["C", 0.1667, 0.5, 0.5308], ["C", 0.3333, 0.8333, 0.5308], ["C", 0.1667, 1.0, 0.5308], ["C", 0.3333, 0.3333, 0.5308], ["C", 0.5, 0.6667, 0.5308], ["C", 0.5, 0.1667, 0.5308], ["C", 0.6667, 0.5, 0.5308], ["C", 0.8333, 0.8333, 0.5308], ["C", 0.6667, 1.0, 0.5308], ["C", 0.8333, 0.3333, 0.5308], ["C", 0.0, 0.6667, 0.5308], ["C", 0.0, 0.1667, 0.5308], ["Si", 0.1667, 0.5, 0.4894], ["Si", 0.3333, 0.8333, 0.4894], ["Si", 0.1667, 1.0, 0.4894], ["Si", 0.3333, 0.3333, 0.4894], ["Si", 0.5, 0.6667, 0.4894], ["Si", 0.5, 0.1667, 0.4894], ["Si", 0.6667, 0.5, 0.4894], ["Si", 0.8333, 0.8333, 0.4894], ["Si", 0.6667, 1.0, 0.4894], ["Si", 0.8333, 0.3333, 0.4894], ["Si", 0.0, 0.6667, 0.4894], ["Si", 0.0, 0.1667, 0.4894], ["C", 0.1667, 0.6667, 0.4756], ["C", 0.3333, 0.0, 0.4756], ["C", 0.1667, 0.1667, 0.4756], ["C", 0.3333, 0.5, 0.4756], ["C", 0.5, 0.8333, 0.4756], ["C", 0.5, 0.3333, 0.4756], ["C", 0.6667, 0.6667, 0.4756], ["C", 0.8333, 0.0, 0.4756], ["C", 0.6667, 0.1667, 0.4756], ["C", 0.8333, 0.5, 0.4756], ["C", 0.0, 0.8333, 0.4756], ["C", 0.0, 0.3333, 0.4756], ["Si", 0.1667, 0.6667, 0.4343], ["Si", 0.3333, 0.0, 0.4343], ["Si", 0.1667, 0.1667, 0.4343], ["Si", 0.3333, 0.5, 0.4343], ["Si", 0.5, 0.8333, 0.4343], ["Si", 0.5, 0.3333, 0.4343], ["Si", 0.6667, 0.6667, 0.4343], ["Si", 0.8333, 0.0, 0.4343], ["Si", 0.6667, 0.1667, 0.4343], ["Si", 0.8333, 0.5, 0.4343], ["Si", 0.0, 0.8333, 0.4343], ["Si", 0.0, 0.3333, 0.4343], ["C", 1.0, 0.5, 0.4206], ["C", 0.1667, 0.8333, 0.4206], ["C", 0.0, 0.0, 0.4206], ["C", 0.1667, 0.3333, 0.4206], ["C", 0.3333, 0.6667, 0.4206], ["C", 0.3333, 0.1667, 0.4206], ["C", 0.5, 0.5, 0.4206], ["C", 0.6667, 0.8333, 0.4206], ["C", 0.5, 1.0, 0.4206], ["C", 0.6667, 0.3333, 0.4206], ["C", 0.8333, 0.6667, 0.4206], ["C", 0.8333, 0.1667, 0.4206], ["Si", 1.0, 0.5, 0.3792], ["Si", 0.1667, 0.8333, 0.3792], ["Si", 0.0, 0.0, 0.3792], ["Si", 0.1667, 0.3333, 0.3792], ["Si", 0.3333, 0.6667, 0.3792], ["Si", 0.3333, 0.1667, 0.3792], ["Si", 0.5, 0.5, 0.3792], ["Si", 0.6667, 0.8333, 0.3792], ["Si", 0.5, 1.0, 0.3792], ["Si", 0.6667, 0.3333, 0.3792], ["Si", 0.8333, 0.6667, 0.3792], ["Si", 0.8333, 0.1667, 0.3792], ["C", 0.1667, 0.6667, 0.3654], ["C", 0.3333, 0.0, 0.3654], ["C", 0.1667, 0.1667, 0.3654], ["C", 0.3333, 0.5, 0.3654], ["C", 0.5, 0.8333, 0.3654], ["C", 0.5, 0.3333, 0.3654], ["C", 0.6667, 0.6667, 0.3654], ["C", 0.8333, 0.0, 0.3654], ["C", 0.6667, 0.1667, 0.3654], ["C", 0.8333, 0.5, 0.3654], ["C", 0.0, 0.8333, 0.3654], ["C", 0.0, 0.3333, 0.3654], ["H", 0.1667, 0.6667, 0.342], ["H", 0.3333, 0.0, 0.342], ["H", 0.1667, 0.1667, 0.342], ["H", 0.3333, 0.5, 0.342], ["H", 0.5, 0.8333, 0.342], ["H", 0.5, 0.3333, 0.342], ["H", 0.6667, 0.6667, 0.342], ["H", 0.8333, 0.0, 0.342], ["H", 0.6667, 0.1667, 0.342], ["H", 0.8333, 0.5, 0.342], ["H", 0.0, 0.8333, 0.342], ["H", 0.0, 0.3333, 0.342], ["Si", 0.004, 0.5115, 0.9987], ["Si", 0.1703, 0.8348, 0.999], ["Si", 0.0049, 0.0072, 0.0004], ["Si", 0.1666, 0.3333, 0.0013], ["Si", 0.3372, 0.6722, 0.0018], ["Si", 0.3354, 0.1701, 0.9976], ["Si", 0.5016, 0.5012, 0.0018], ["Si", 0.6644, 0.8372, 0.0009], ["Si", 0.4974, 0.0019, 0.0005], ["Si", 0.6665, 0.3454, 0.9988], ["Si", 0.8299, 0.6694, 0.0015], ["Si", 0.8407, 0.1726, 0.9986], ["C", 0.1703, 0.6701, 0.0142], ["C", 0.3335, 0.0016, 0.0135], ["C", 0.1681, 0.1695, 0.0147], ["C", 0.3335, 0.5022, 0.013], ["C", 0.5016, 0.8385, 0.0153], ["C", 0.5011, 0.3361, 0.0147], ["C", 0.6652, 0.6724, 0.015], ["C", 0.8338, 0.0031, 0.013], ["C", 0.6693, 0.173, 0.0099], ["C", 0.8352, 0.5046, 0.014], ["C", 0.0015, 0.8369, 0.0121], ["C", 0.001, 0.3399, 0.013], ["Si", 0.1672, 0.6673, 0.0552], ["Si", 0.3331, 0.0001, 0.0547], ["Si", 0.1673, 0.167, 0.0553], ["Si", 0.3331, 0.4998, 0.0552], ["Si", 0.5, 0.8342, 0.0559], ["Si", 0.5001, 0.3333, 0.0552], ["Si", 0.6664, 0.6678, 0.0557], ["Si", 0.8335, 0.0006, 0.055], ["Si", 0.6673, 0.1684, 0.0541], ["Si", 0.8335, 0.5004, 0.055], ["Si", 0.0008, 0.8344, 0.0546], ["Si", 0.9997, 0.3345, 0.0548], ["C", 0.1667, 0.5, 0.0687], ["C", 0.3333, 0.8333, 0.0687], ["C", 0.1667, 1.0, 0.0687], ["C", 0.3333, 0.3333, 0.0687], ["C", 0.5, 0.6667, 0.0687], ["C", 0.5, 0.1667, 0.0687], ["C", 0.6667, 0.5, 0.0687], ["C", 0.8333, 0.8333, 0.0687], ["C", 0.6667, 1.0, 0.0687], ["C", 0.8333, 0.3333, 0.0687], ["C", 0.0, 0.6667, 0.0687], ["C", 0.0, 0.1667, 0.0687], ["Si", 0.1667, 0.5, 0.1102], ["Si", 0.3333, 0.8333, 0.1102], ["Si", 0.1667, 1.0, 0.1102], ["Si", 0.3333, 0.3333, 0.1102], ["Si", 0.5, 0.6667, 0.1102], ["Si", 0.5, 0.1667, 0.1102], ["Si", 0.6667, 0.5, 0.1102], ["Si", 0.8333, 0.8333, 0.1102], ["Si", 0.6667, 1.0, 0.1102], ["Si", 0.8333, 0.3333, 0.1102], ["Si", 0.0, 0.6667, 0.1102], ["Si", 0.0, 0.1667, 0.1102], ["C", 0.1667, 0.6667, 0.124], ["C", 0.3333, 0.0, 0.124], ["C", 0.1667, 0.1667, 0.124], ["C", 0.3333, 0.5, 0.124], ["C", 0.5, 0.8333, 0.124], ["C", 0.5, 0.3333, 0.124], ["C", 0.6667, 0.6667, 0.124], ["C", 0.8333, 0.0, 0.124], ["C", 0.6667, 0.1667, 0.124], ["C", 0.8333, 0.5, 0.124], ["C", 0.0, 0.8333, 0.124], ["C", 0.0, 0.3333, 0.124], ["Si", 0.1667, 0.6667, 0.1653], ["Si", 0.3333, 0.0, 0.1653], ["Si", 0.1667, 0.1667, 0.1653], ["Si", 0.3333, 0.5, 0.1653], ["Si", 0.5, 0.8333, 0.1653], ["Si", 0.5, 0.3333, 0.1653], ["Si", 0.6667, 0.6667, 0.1653], ["Si", 0.8333, 0.0, 0.1653], ["Si", 0.6667, 0.1667, 0.1653], ["Si", 0.8333, 0.5, 0.1653], ["Si", 0.0, 0.8333, 0.1653], ["Si", 0.0, 0.3333, 0.1653], ["C", 1.0, 0.5, 0.1789], ["C", 0.1667, 0.8333, 0.1789], ["C", 0.0, 0.0, 0.1789], ["C", 0.1667, 0.3333, 0.1789], ["C", 0.3333, 0.6667, 0.1789], ["C", 0.3333, 0.1667, 0.1789], ["C", 0.5, 0.5, 0.1789], ["C", 0.6667, 0.8333, 0.1789], ["C", 0.5, 1.0, 0.1789], ["C", 0.6667, 0.3333, 0.1789], ["C", 0.8333, 0.6667, 0.1789], ["C", 0.8333, 0.1667, 0.1789], ["Si", 1.0, 0.5, 0.2203], ["Si", 0.1667, 0.8333, 0.2203], ["Si", 0.0, 0.0, 0.2203], ["Si", 0.1667, 0.3333, 0.2203], ["Si", 0.3333, 0.6667, 0.2203], ["Si", 0.3333, 0.1667, 0.2203], ["Si", 0.5, 0.5, 0.2203], ["Si", 0.6667, 0.8333, 0.2203], ["Si", 0.5, 1.0, 0.2203], ["Si", 0.6667, 0.3333, 0.2203], ["Si", 0.8333, 0.6667, 0.2203], ["Si", 0.8333, 0.1667, 0.2203], ["C", 0.1667, 0.6667, 0.2341], ["C", 0.3333, 0.0, 0.2341], ["C", 0.1667, 0.1667, 0.2341], ["C", 0.3333, 0.5, 0.2341], ["C", 0.5, 0.8333, 0.2341], ["C", 0.5, 0.3333, 0.2341], ["C", 0.6667, 0.6667, 0.2341], ["C", 0.8333, 0.0, 0.2341], ["C", 0.6667, 0.1667, 0.2341], ["C", 0.8333, 0.5, 0.2341], ["C", 0.0, 0.8333, 0.2341], ["C", 0.0, 0.3333, 0.2341], ["H", 0.1667, 0.6667, 0.2575], ["H", 0.3333, 0.0, 0.2575], ["H", 0.1667, 0.1667, 0.2575], ["H", 0.3333, 0.5, 0.2575], ["H", 0.5, 0.8333, 0.2575], ["H", 0.5, 0.3333, 0.2575], ["H", 0.6667, 0.6667, 0.2575], ["H", 0.8333, 0.0, 0.2575], ["H", 0.6667, 0.1667, 0.2575], ["H", 0.8333, 0.5, 0.2575], ["H", 0.0, 0.8333, 0.2575], ["H", 0.0, 0.3333, 0.2575], ["O", 0.4972, 0.8453, 0.9187], ["O", 0.0466, 0.2141, 0.7988], ["O", 0.6887, 0.2319, 0.6924], ["Ti", 0.2948, 0.9556, 0.802], ["P", 0.473, 0.3505, 0.8636], ["Ti", 0.9826, 0.0785, 0.8342], ["O", 0.293, 0.773, 0.8074], ["O", 0.0108, 0.2865, 0.7479], ["P", 0.229, 0.2532, 0.656], ["O", 0.7337, 0.7039, 0.6999], ["O", 0.197, 0.0605, 0.8886], ["O", 0.3134, 0.1391, 0.7916], ["P", 0.3937, 0.6633, 0.7167], ["P", 0.0931, 0.793, 0.7434], ["O", 0.3545, 0.7029, 0.8758], ["O", 0.3707, 0.695, 0.9653], ["O", 0.1526, 0.1514, 0.6791], ["Ti", 0.5989, 0.3019, 0.7184], ["O", 0.3894, 0.4041, 0.7806], ["O", 0.3376, 0.1694, 0.9637], ["O", 0.257, 0.961, 0.8416], ["O", 0.9221, 0.6619, 0.8134], ["O", 0.9233, 0.6284, 0.6907], ["O", 0.6378, 0.843, 0.9635], ["P", 0.4072, 0.5687, 0.656], ["O", 0.9116, 0.022, 0.7609], ["O", 0.014, 0.5395, 0.9637], ["P", 0.0194, 0.1757, 0.9507], ["P", 0.8309, 0.0013, 0.6491], ["P", 0.7649, 0.9288, 0.7809], ["O", 0.6592, 0.3243, 0.6348], ["O", 0.9635, 0.9953, 0.6334], ["O", 0.0084, 0.5201, 0.6352], ["O", 0.5155, 0.5542, 0.6356], ["O", 0.1483, 0.3131, 0.9652], ["O", 0.8772, 0.1735, 0.9623], ["P", 0.6626, 0.5225, 0.9507], ["Ti", 0.0171, 0.674, 0.655], ["P", 0.2993, 0.8671, 0.6975], ["O", 0.0937, 0.6247, 0.8625], ["O", 0.6697, 0.3855, 0.9633], ["O", 0.0073, 0.0348, 0.9643], ["Ti", 0.0985, 0.4918, 0.7534], ["O", 0.8309, 0.006, 0.6805], ["P", 0.865, 0.7211, 0.8372], ["O", 0.1766, 0.1945, 0.8441], ["O", 0.7998, 0.414, 0.8414], ["O", 0.1638, 0.4326, 0.8809], ["O", 0.1738, 0.815, 0.9642], ["O", 0.6571, 0.5456, 0.9199], ["O", 0.6034, 0.1567, 0.7449], ["O", 0.3679, 0.3583, 0.8842], ["O", 0.7048, 0.6723, 0.831], ["O", 0.239, 0.5383, 0.7179], ["O", 0.9365, 0.7587, 0.7369], ["O", 0.4429, 0.1854, 0.8633], ["O", 0.2446, 0.5546, 0.7791], ["P", 0.6268, 0.1133, 0.7745], ["O", 0.4714, 0.4049, 0.833], ["O", 0.323, 0.4152, 0.6699], ["O", 0.9562, 0.8846, 0.8401], ["O", 0.8618, 0.6708, 0.6347], ["O", 0.4822, 0.0288, 0.7916], ["O", 0.1419, 0.8667, 0.7728], ["O", 0.7132, 0.7739, 0.7761], ["P", 0.0354, 0.1831, 0.7667], ["O", 0.0401, 0.1817, 0.9188], ["O", 0.3915, 0.8149, 0.716], ["P", 0.8184, 0.6437, 0.7118], ["O", 0.8326, 0.1375, 0.6337], ["O", 0.7345, 0.2377, 0.7929], ["O", 0.8012, 0.986, 0.8117], ["O", 0.4584, 0.6691, 0.6824], ["Ti", 0.1487, 0.2428, 0.8804], ["O", 0.1051, 0.6601, 0.7386], ["O", 0.9649, 0.4802, 0.7781], ["O", 0.629, 0.4305, 0.8741], ["O", 0.694, 0.8649, 0.6343], ["O", 0.2042, 0.9029, 0.7203], ["P", 0.0885, 0.6811, 0.9403], ["O", 0.7379, 0.4946, 0.7275], ["O", 0.3483, 0.9388, 0.8906], ["O", 0.672, 0.4796, 0.7882], ["O", 0.6661, 0.989, 0.7681], ["O", 0.2376, 0.5412, 0.8333], ["O", 0.4711, 0.6756, 0.8073], ["O", 0.494, 0.9709, 0.964], ["O", 0.9782, 0.7029, 0.9261], ["P", 0.4954, 0.8356, 0.9521], ["O", 0.5714, 0.9502, 0.8679], ["O", 0.4282, 0.2572, 0.7429], ["O", 0.5224, 0.5102, 0.9663], ["O", 0.327, 0.6251, 0.6361], ["O", 0.1499, 0.8363, 0.6337], ["P", 0.301, 0.0363, 0.8717], ["O", 0.5011, 0.2948, 0.6865], ["Ti", 0.8172, 0.4539, 0.8021], ["P", 0.1946, 0.572, 0.8659], ["P", 0.7968, 0.4762, 0.8722], ["O", 0.8443, 0.4256, 0.8967], ["O", 0.5001, 0.6738, 0.7377], ["P", 0.4452, 0.8638, 0.886], ["O", 0.3268, 0.2142, 0.6356], ["O", 0.146, 0.2984, 0.6334], ["O", 0.3975, 0.011, 0.6849], ["O", 0.7948, 0.6552, 0.9666], ["O", 0.9509, 0.1435, 0.866], ["O", 0.5137, 0.0289, 0.6355], ["O", 0.8642, 0.6479, 0.8672], ["P", 0.317, 0.6442, 0.807], ["P", 0.3385, 0.2547, 0.7683], ["O", 0.2005, 0.6681, 0.9236], ["Ti", 0.5645, 0.5546, 0.803], ["Ti", 0.5605, 0.1844, 0.6642], ["O", 0.1775, 0.192, 0.7545], ["O", 0.1988, 0.741, 0.6789]]}, "structure_after_r2scan": {"lattice_angstrom": [[9.228, 5.328, 0.0], [-9.228, 5.328, 0.0], [0.0, 0.0, 45.709]], "sites_fractional": [["Si", 0.9984, 0.5002, 0.5997], ["Si", 0.165, 0.8355, 0.5994], ["Si", 0.9917, 0.9949, 0.5977], ["Si", 0.1598, 0.325, 0.5979], ["Si", 0.3304, 0.6594, 0.5998], ["Si", 0.33, 0.1723, 0.5995], ["Si", 0.5039, 0.5068, 0.5989], ["Si", 0.6692, 0.8367, 0.5985], ["Si", 0.4993, 0.0027, 0.6012], ["Si", 0.6652, 0.3303, 0.6007], ["Si", 0.8372, 0.6659, 0.6001], ["Si", 0.8297, 0.1614, 0.5985], ["C", 0.1682, 0.6669, 0.5864], ["C", 0.3328, 0.0044, 0.5871], ["C", 0.1618, 0.1618, 0.5849], ["C", 0.3308, 0.4949, 0.5859], ["C", 0.4967, 0.8305, 0.5876], ["C", 0.5, 0.3368, 0.5868], ["C", 0.6701, 0.6692, 0.5862], ["C", 0.8307, 0.9992, 0.5833], ["C", 0.6658, 0.1655, 0.5857], ["C", 0.8311, 0.4972, 0.5859], ["C", 0.9987, 0.8329, 0.585], ["C", 0.9973, 0.3323, 0.5864], ["Si", 0.1673, 0.6668, 0.5448], ["Si", 0.3332, 0.0011, 0.5451], ["Si", 0.1658, 0.1651, 0.5439], ["Si", 0.3329, 0.4989, 0.5443], ["Si", 0.4991, 0.833, 0.5451], ["Si", 0.5003, 0.3341, 0.5448], ["Si", 0.668, 0.6672, 0.5446], ["Si", 0.8326, 0.9996, 0.5433], ["Si", 0.6667, 0.1665, 0.5447], ["Si", 0.8328, 0.4992, 0.5448], ["Si", 0.9996, 0.8331, 0.5442], ["Si", 0.999, 0.3331, 0.5445], ["C", 0.1667, 0.5, 0.5308], ["C", 0.3333, 0.8333, 0.5308], ["C", 0.1667, 1.0, 0.5308], ["C", 0.3333, 0.3333, 0.5308], ["C", 0.5, 0.6667, 0.5308], ["C", 0.5, 0.1667, 0.5308], ["C", 0.6667, 0.5, 0.5308], ["C", 0.8333, 0.8333, 0.5308], ["C", 0.6667, 1.0, 0.5308], ["C", 0.8333, 0.3333, 0.5308], ["C", 0.0, 0.6667, 0.5308], ["C", 0.0, 0.1667, 0.5308], ["Si", 0.1667, 0.5, 0.4894], ["Si", 0.3333, 0.8333, 0.4894], ["Si", 0.1667, 1.0, 0.4894], ["Si", 0.3333, 0.3333, 0.4894], ["Si", 0.5, 0.6667, 0.4894], ["Si", 0.5, 0.1667, 0.4894], ["Si", 0.6667, 0.5, 0.4894], ["Si", 0.8333, 0.8333, 0.4894], ["Si", 0.6667, 1.0, 0.4894], ["Si", 0.8333, 0.3333, 0.4894], ["Si", 0.0, 0.6667, 0.4894], ["Si", 0.0, 0.1667, 0.4894], ["C", 0.1667, 0.6667, 0.4756], ["C", 0.3333, 0.0, 0.4756], ["C", 0.1667, 0.1667, 0.4756], ["C", 0.3333, 0.5, 0.4756], ["C", 0.5, 0.8333, 0.4756], ["C", 0.5, 0.3333, 0.4756], ["C", 0.6667, 0.6667, 0.4756], ["C", 0.8333, 0.0, 0.4756], ["C", 0.6667, 0.1667, 0.4756], ["C", 0.8333, 0.5, 0.4756], ["C", 0.0, 0.8333, 0.4756], ["C", 0.0, 0.3333, 0.4756], ["Si", 0.1667, 0.6667, 0.4343], ["Si", 0.3333, 0.0, 0.4343], ["Si", 0.1667, 0.1667, 0.4343], ["Si", 0.3333, 0.5, 0.4343], ["Si", 0.5, 0.8333, 0.4343], ["Si", 0.5, 0.3333, 0.4343], ["Si", 0.6667, 0.6667, 0.4343], ["Si", 0.8333, 0.0, 0.4343], ["Si", 0.6667, 0.1667, 0.4343], ["Si", 0.8333, 0.5, 0.4343], ["Si", 0.0, 0.8333, 0.4343], ["Si", 0.0, 0.3333, 0.4343], ["C", 1.0, 0.5, 0.4206], ["C", 0.1667, 0.8333, 0.4206], ["C", 0.0, 0.0, 0.4206], ["C", 0.1667, 0.3333, 0.4206], ["C", 0.3333, 0.6667, 0.4206], ["C", 0.3333, 0.1667, 0.4206], ["C", 0.5, 0.5, 0.4206], ["C", 0.6667, 0.8333, 0.4206], ["C", 0.5, 1.0, 0.4206], ["C", 0.6667, 0.3333, 0.4206], ["C", 0.8333, 0.6667, 0.4206], ["C", 0.8333, 0.1667, 0.4206], ["Si", 1.0, 0.5, 0.3792], ["Si", 0.1667, 0.8333, 0.3792], ["Si", 0.0, 0.0, 0.3792], ["Si", 0.1667, 0.3333, 0.3792], ["Si", 0.3333, 0.6667, 0.3792], ["Si", 0.3333, 0.1667, 0.3792], ["Si", 0.5, 0.5, 0.3792], ["Si", 0.6667, 0.8333, 0.3792], ["Si", 0.5, 1.0, 0.3792], ["Si", 0.6667, 0.3333, 0.3792], ["Si", 0.8333, 0.6667, 0.3792], ["Si", 0.8333, 0.1667, 0.3792], ["C", 0.1667, 0.6667, 0.3654], ["C", 0.3333, 0.0, 0.3654], ["C", 0.1667, 0.1667, 0.3654], ["C", 0.3333, 0.5, 0.3654], ["C", 0.5, 0.8333, 0.3654], ["C", 0.5, 0.3333, 0.3654], ["C", 0.6667, 0.6667, 0.3654], ["C", 0.8333, 0.0, 0.3654], ["C", 0.6667, 0.1667, 0.3654], ["C", 0.8333, 0.5, 0.3654], ["C", 0.0, 0.8333, 0.3654], ["C", 0.0, 0.3333, 0.3654], ["H", 0.1667, 0.6667, 0.342], ["H", 0.3333, 0.0, 0.342], ["H", 0.1667, 0.1667, 0.342], ["H", 0.3333, 0.5, 0.342], ["H", 0.5, 0.8333, 0.342], ["H", 0.5, 0.3333, 0.342], ["H", 0.6667, 0.6667, 0.342], ["H", 0.8333, 0.0, 0.342], ["H", 0.6667, 0.1667, 0.342], ["H", 0.8333, 0.5, 0.342], ["H", 0.0, 0.8333, 0.342], ["H", 0.0, 0.3333, 0.342], ["Si", 0.0029, 0.5066, 0.9993], ["Si", 0.1683, 0.8304, 0.9986], ["Si", 0.004, 0.0032, 0.0013], ["Si", 0.1657, 0.3297, 0.0012], ["Si", 0.3366, 0.6682, 0.0021], ["Si", 0.3345, 0.1673, 0.9974], ["Si", 0.5015, 0.4984, 0.0014], ["Si", 0.6651, 0.8342, 0.0016], ["Si", 0.4967, 0.9978, 0.9999], ["Si", 0.6661, 0.3418, 0.9987], ["Si", 0.8295, 0.6663, 0.0013], ["Si", 0.8399, 0.1688, 0.9987], ["C", 0.1698, 0.6671, 0.0143], ["C", 0.3328, 0.9984, 0.0128], ["C", 0.1679, 0.167, 0.0149], ["C", 0.3331, 0.4985, 0.0129], ["C", 0.5013, 0.8358, 0.0154], ["C", 0.5006, 0.3333, 0.0145], ["C", 0.6652, 0.6694, 0.015], ["C", 0.8333, 0.0004, 0.0136], ["C", 0.6686, 0.1695, 0.0095], ["C", 0.8347, 0.5018, 0.014], ["C", 0.0008, 0.8335, 0.0123], ["C", 0.0004, 0.3365, 0.0131], ["Si", 0.1672, 0.6669, 0.0552], ["Si", 0.333, 0.9994, 0.0543], ["Si", 0.1674, 0.1666, 0.0552], ["Si", 0.3329, 0.4989, 0.0551], ["Si", 0.4998, 0.8339, 0.0559], ["Si", 0.5, 0.3329, 0.0549], ["Si", 0.6664, 0.6671, 0.0557], ["Si", 0.8333, 0.0001, 0.0551], ["Si", 0.667, 0.1676, 0.0539], ["Si", 0.8333, 0.5, 0.0549], ["Si", 0.0005, 0.8334, 0.0546], ["Si", 0.9996, 0.3338, 0.0547], ["C", 0.1667, 0.5, 0.0687], ["C", 0.3333, 0.8333, 0.0687], ["C", 0.1667, 1.0, 0.0687], ["C", 0.3333, 0.3333, 0.0687], ["C", 0.5, 0.6667, 0.0687], ["C", 0.5, 0.1667, 0.0687], ["C", 0.6667, 0.5, 0.0687], ["C", 0.8333, 0.8333, 0.0687], ["C", 0.6667, 1.0, 0.0687], ["C", 0.8333, 0.3333, 0.0687], ["C", 0.0, 0.6667, 0.0687], ["C", 0.0, 0.1667, 0.0687], ["Si", 0.1667, 0.5, 0.1102], ["Si", 0.3333, 0.8333, 0.1102], ["Si", 0.1667, 1.0, 0.1102], ["Si", 0.3333, 0.3333, 0.1102], ["Si", 0.5, 0.6667, 0.1102], ["Si", 0.5, 0.1667, 0.1102], ["Si", 0.6667, 0.5, 0.1102], ["Si", 0.8333, 0.8333, 0.1102], ["Si", 0.6667, 1.0, 0.1102], ["Si", 0.8333, 0.3333, 0.1102], ["Si", 0.0, 0.6667, 0.1102], ["Si", 0.0, 0.1667, 0.1102], ["C", 0.1667, 0.6667, 0.124], ["C", 0.3333, 0.0, 0.124], ["C", 0.1667, 0.1667, 0.124], ["C", 0.3333, 0.5, 0.124], ["C", 0.5, 0.8333, 0.124], ["C", 0.5, 0.3333, 0.124], ["C", 0.6667, 0.6667, 0.124], ["C", 0.8333, 0.0, 0.124], ["C", 0.6667, 0.1667, 0.124], ["C", 0.8333, 0.5, 0.124], ["C", 0.0, 0.8333, 0.124], ["C", 0.0, 0.3333, 0.124], ["Si", 0.1667, 0.6667, 0.1653], ["Si", 0.3333, 0.0, 0.1653], ["Si", 0.1667, 0.1667, 0.1653], ["Si", 0.3333, 0.5, 0.1653], ["Si", 0.5, 0.8333, 0.1653], ["Si", 0.5, 0.3333, 0.1653], ["Si", 0.6667, 0.6667, 0.1653], ["Si", 0.8333, 0.0, 0.1653], ["Si", 0.6667, 0.1667, 0.1653], ["Si", 0.8333, 0.5, 0.1653], ["Si", 0.0, 0.8333, 0.1653], ["Si", 0.0, 0.3333, 0.1653], ["C", 1.0, 0.5, 0.1789], ["C", 0.1667, 0.8333, 0.1789], ["C", 0.0, 0.0, 0.1789], ["C", 0.1667, 0.3333, 0.1789], ["C", 0.3333, 0.6667, 0.1789], ["C", 0.3333, 0.1667, 0.1789], ["C", 0.5, 0.5, 0.1789], ["C", 0.6667, 0.8333, 0.1789], ["C", 0.5, 1.0, 0.1789], ["C", 0.6667, 0.3333, 0.1789], ["C", 0.8333, 0.6667, 0.1789], ["C", 0.8333, 0.1667, 0.1789], ["Si", 1.0, 0.5, 0.2203], ["Si", 0.1667, 0.8333, 0.2203], ["Si", 0.0, 0.0, 0.2203], ["Si", 0.1667, 0.3333, 0.2203], ["Si", 0.3333, 0.6667, 0.2203], ["Si", 0.3333, 0.1667, 0.2203], ["Si", 0.5, 0.5, 0.2203], ["Si", 0.6667, 0.8333, 0.2203], ["Si", 0.5, 1.0, 0.2203], ["Si", 0.6667, 0.3333, 0.2203], ["Si", 0.8333, 0.6667, 0.2203], ["Si", 0.8333, 0.1667, 0.2203], ["C", 0.1667, 0.6667, 0.2341], ["C", 0.3333, 0.0, 0.2341], ["C", 0.1667, 0.1667, 0.2341], ["C", 0.3333, 0.5, 0.2341], ["C", 0.5, 0.8333, 0.2341], ["C", 0.5, 0.3333, 0.2341], ["C", 0.6667, 0.6667, 0.2341], ["C", 0.8333, 0.0, 0.2341], ["C", 0.6667, 0.1667, 0.2341], ["C", 0.8333, 0.5, 0.2341], ["C", 0.0, 0.8333, 0.2341], ["C", 0.0, 0.3333, 0.2341], ["H", 0.1667, 0.6667, 0.2575], ["H", 0.3333, 0.0, 0.2575], ["H", 0.1667, 0.1667, 0.2575], ["H", 0.3333, 0.5, 0.2575], ["H", 0.5, 0.8333, 0.2575], ["H", 0.5, 0.3333, 0.2575], ["H", 0.6667, 0.6667, 0.2575], ["H", 0.8333, 0.0, 0.2575], ["H", 0.6667, 0.1667, 0.2575], ["H", 0.8333, 0.5, 0.2575], ["H", 0.0, 0.8333, 0.2575], ["H", 0.0, 0.3333, 0.2575], ["O", 0.5026, 0.824, 0.919], ["O", 0.0474, 0.1636, 0.7995], ["O", 0.6846, 0.2047, 0.691], ["Ti", 0.2981, 0.9063, 0.8022], ["P", 0.4735, 0.2996, 0.8667], ["Ti", 0.9843, 0.0236, 0.8351], ["O", 0.3026, 0.7275, 0.8078], ["O", 0.0259, 0.2404, 0.7478], ["P", 0.2253, 0.2459, 0.656], ["O", 0.7242, 0.672, 0.7052], ["O", 0.1881, 0.01, 0.8881], ["O", 0.315, 0.0922, 0.796], ["P", 0.3888, 0.6389, 0.7179], ["P", 0.0885, 0.7523, 0.7462], ["O", 0.3514, 0.654, 0.8798], ["O", 0.3738, 0.6873, 0.9659], ["O", 0.1494, 0.1452, 0.6793], ["Ti", 0.6035, 0.2672, 0.7201], ["O", 0.393, 0.3522, 0.7823], ["O", 0.335, 0.1682, 0.9637], ["O", 0.2529, 0.907, 0.8418], ["O", 0.9209, 0.5999, 0.8154], ["O", 0.9184, 0.6091, 0.6912], ["O", 0.6415, 0.8381, 0.9643], ["P", 0.4065, 0.5612, 0.6561], ["O", 0.9159, 0.9743, 0.7611], ["O", 0.0111, 0.5286, 0.9642], ["P", 0.0168, 0.1657, 0.9512], ["P", 0.8295, 0.9964, 0.6492], ["P", 0.769, 0.8793, 0.781], ["O", 0.6518, 0.3155, 0.6357], ["O", 0.9624, 0.9919, 0.6335], ["O", 0.0053, 0.5145, 0.6353], ["O", 0.5156, 0.5492, 0.6357], ["O", 0.1449, 0.305, 0.965], ["O", 0.8757, 0.1658, 0.9624], ["P", 0.663, 0.5175, 0.9503], ["Ti", 0.0128, 0.666, 0.6552], ["P", 0.2944, 0.8442, 0.6993], ["O", 0.0948, 0.5775, 0.863], ["O", 0.6691, 0.3811, 0.9632], ["O", 0.0048, 0.0265, 0.9652], ["Ti", 0.0932, 0.4426, 0.7536], ["O", 0.8287, 0.9969, 0.6807], ["P", 0.8668, 0.6667, 0.8382], ["O", 0.1764, 0.1546, 0.8447], ["O", 0.7934, 0.3554, 0.8445], ["O", 0.1637, 0.3857, 0.8815], ["O", 0.1647, 0.804, 0.9638], ["O", 0.6571, 0.5349, 0.9192], ["O", 0.6506, 0.1401, 0.7451], ["O", 0.3655, 0.3046, 0.8869], ["O", 0.7099, 0.6268, 0.8308], ["O", 0.2364, 0.5096, 0.718], ["O", 0.9327, 0.7195, 0.7399], ["O", 0.4348, 0.1332, 0.8633], ["O", 0.2341, 0.4995, 0.7807], ["P", 0.6319, 0.0672, 0.7741], ["O", 0.4812, 0.3647, 0.8368], ["O", 0.3236, 0.4064, 0.6696], ["O", 0.9625, 0.8297, 0.8409], ["O", 0.8592, 0.6661, 0.6352], ["O", 0.469, 0.9754, 0.7826], ["O", 0.1358, 0.8231, 0.7762], ["O", 0.7152, 0.7247, 0.7757], ["P", 0.0415, 0.1339, 0.7674], ["O", 0.0359, 0.1623, 0.9194], ["O", 0.3838, 0.7883, 0.7175], ["P", 0.8144, 0.613, 0.7142], ["O", 0.8303, 0.1329, 0.6342], ["O", 0.716, 0.1716, 0.7984], ["O", 0.8067, 0.9318, 0.8122], ["O", 0.4581, 0.6554, 0.6834], ["Ti", 0.1465, 0.195, 0.8813], ["O", 0.1014, 0.6199, 0.7424], ["O", 0.9496, 0.4119, 0.7776], ["O", 0.6246, 0.3637, 0.88], ["O", 0.6926, 0.8606, 0.6344], ["O", 0.1968, 0.8681, 0.7237], ["P", 0.0854, 0.6661, 0.9402], ["O", 0.7412, 0.4598, 0.7285], ["O", 0.3408, 0.8929, 0.8913], ["O", 0.6708, 0.422, 0.7906], ["O", 0.6708, 0.9421, 0.7694], ["O", 0.2465, 0.4989, 0.8349], ["O", 0.4709, 0.6204, 0.8067], ["O", 0.4933, 0.9614, 0.9631], ["O", 0.9748, 0.6811, 0.9244], ["P", 0.4984, 0.8261, 0.9525], ["O", 0.5555, 0.901, 0.8657], ["O", 0.4359, 0.1958, 0.7473], ["O", 0.5243, 0.5085, 0.9658], ["O", 0.3275, 0.6206, 0.6368], ["O", 0.1484, 0.8289, 0.6345], ["P", 0.2931, 0.985, 0.8716], ["O", 0.4982, 0.2714, 0.6901], ["Ti", 0.8117, 0.3916, 0.8044], ["P", 0.197, 0.5267, 0.867], ["P", 0.7953, 0.4226, 0.8749], ["O", 0.8528, 0.3834, 0.8996], ["O", 0.4921, 0.6493, 0.7396], ["P", 0.4394, 0.82, 0.8864], ["O", 0.3233, 0.2063, 0.6359], ["O", 0.1443, 0.2943, 0.6337], ["O", 0.3935, 0.991, 0.6881], ["O", 0.7952, 0.6504, 0.9661], ["O", 0.9469, 0.0775, 0.8677], ["O", 0.5043, 0.017, 0.6359], ["O", 0.8542, 0.5913, 0.8686], ["P", 0.3185, 0.5938, 0.8073], ["P", 0.3421, 0.2006, 0.7712], ["O", 0.2018, 0.6534, 0.9254], ["Ti", 0.5658, 0.5019, 0.8049], ["Ti", 0.5529, 0.1703, 0.6644], ["O", 0.1834, 0.1363, 0.7565], ["O", 0.1935, 0.7232, 0.6798]]}, "definitions": "The barrier for holes is the channel's valence edge less the insulator's, and that for electrons is the insulator's conduction edge less the channel's. By our own rule, the glass's valence edge passes over one filled level for every 20 anions, which in oxides usually puts it 0.2 to 0.7 eV under the highest, and with nitrogen can put it further. Its conduction edge passes over up to as many empty levels that are spread over fewer than ten atoms.", "run_times": ["r²SCAN and HSE06 on the channel's crystal (8 atoms): 8 s on 16 vCPUs (Intel Xeon).", "melt, quench and vibrations of the glass with PET-MAD, 6 runs (107 atoms): 1,302 to 2,799 s each on 4 vCPUs (AMD EPYC, Intel Xeon).", "r²SCAN relaxation of the glass in the DFT code, 6 runs (107 atoms): 359 to 962 s each on 16 vCPUs (AMD EPYC).", "levels of the glass in the DFT code, once with HSE06 and twice with dielectric-dependent PBE0, 6 runs (107 atoms): 219 to 554 s each on 16 vCPUs (AMD EPYC, Intel Xeon).", "melt and quench of the insulator on the channel with PET-MAD, 10 runs (284 atoms): 1,293 to 3,192 s each on 16 vCPUs (AMD EPYC).", "r²SCAN relaxation of the stack in the DFT code, 10 runs (380 atoms): 332 to 825 s each on 16 vCPUs (AMD EPYC, Intel Xeon)."]}